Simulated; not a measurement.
{"formula": "MgS", "space_group": "Fm-3m", "property": "the optical frequencies, with the atoms that move in each", "method": {"name": "lattice dynamics at Γ, starting from the crystal as relaxed in SCAN", "program": "VASP 6.6.1", "run_in": "SCAN", "as_run": ["VASP calculated the vibrations at Γ from displacements in SCAN, for the relaxed crystal."], "in_general": "The harmonic frequencies at the zone centre of the primitive cell are calculated in the ground state's own method and magnetic order, for a metal or an insulator. They leave out the longitudinal shift, anharmonicity and the rest of the zone, so they can't show that a crystal is stable. Against 15 or more crystals' measurements, r²SCAN's and HSE06's highest frequency was typically 2 or 3% off, more if soft. Our DFT code gives the force constants, or VASP the forces on displaced atoms, from which our own scripts take them. The scripts impose the crystal's symmetry and the acoustic sum rule, and find the modes."}, "notes": ["VASP calculated the vibrations at Γ from displacements in SCAN, for the relaxed crystal."], "structure": {"cell": {"a": 5.187}, "sites": [["Mg", "4a", 0, 0, 0], ["S", "4b", 0.5, 0.5, 0.5]], "relaxed_in": "SCAN", "starting_structure": "a measured one from the Crystallography Open Database"}, "values": {"lowest_optical_vibration_at_Γ_in_cm⁻¹": 239, "highest_vibration_at_Γ_without_the_longitudinal_shift_in_cm⁻¹": 239}, "notes_on_the_results": {"notes": ["Optical vibrations at Γ in cm⁻¹: 239 (×3). Its kinetic energy is 57% Mg and 43% S. In a polar crystal these are the transverse frequencies.", "Each element's frequency in cm⁻¹, if one of its atoms moved in every primitive cell, all in step, with the other atoms held, as a root mean square over sites and directions: Mg 180 and S 157. That leaves out the forces between an atom and its own copies, the nearest 3.7 Å away, so an atom that moved alone could be far faster. The root mean square of all the frequencies at Γ, with the three acoustic ones as zero, is 169 cm⁻¹."]}, "run_times": {"this_calculation": ["VASP, SCAN forces in one displaced cell for Γ phonons, 4 runs (2 atoms, 6×6×6 k-mesh): 15 to 21 s each on 16 vCPUs (AMD EPYC), summing to 76 s."]}}